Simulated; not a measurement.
{"formula": "V2WSe6", "space_group": "C2/m", "property": "Bader charges", "method": {"name": "r²SCAN+rVV10, with Bader's analysis of the density", "program": "our DFT code", "known_error": "In our tests on over 100 crystals, our DFT code's and VASP's mean charges of an element differed by 0.01 e in the median, and by about 0.3 e at most, in perchlorates, where our DFT code's match a calculation with all the electrons."}, "notes": ["Sites are numbered by element in the order of the structure's list, and are given only where an element's atoms differ by 0.05 e or more.", "A Bader charge is not an oxidation state: in a salt it's usually smaller, and in an alloy it also counts how the atoms share the space.", "Our own script averages the atoms' charges, and gives any maximum of the density on a bond between two like atoms of a non-metal or metalloid to those atoms.", "Electrons between the atoms, as in an electride, count as an atom's unless the density has a maximum there.", "The values leave out spin–orbit coupling.", "The remaining notes are on the crystal's structure and ground state.", "Without a U, r²SCAN+rVV10 can turn an insulating sulfide or selenide with moments into a metal, as r²SCAN did GaV₄S₈ in our tests, though most such metals had no gap in HSE06 either.", "r²SCAN+rVV10 can give a metal moments that are too large, or that the real one lacks, and can choose the wrong order."], "caution": "The crystal's structure or ground state is in some doubt; see the notes after the results.", "structure": {"cell": {"a": 16.035, "b": 3.346, "c": 7.479, "beta": 111.34}, "sites": [["V", "4i", 0.3423, 0, 0.6837], ["W", "2a", 0, 0, 0], ["Se", "4i", 0.1683, 0, 0.0822], ["Se", "4i", 0.1707, 0, 0.5734], ["Se", "4i", 0.497, 0, 0.2536]], "relaxed_in": "r²SCAN+rVV10", "starting_structure": "a calculated one from the Alexandria database"}, "values": {"mean_charges_e": {"V": 1.37, "W": 1.25, "Se": -0.67}, "charges_of_unlike_sites_e": {"Se1": -0.67, "Se2": -0.71, "Se3": -0.62}, "mean_basin_volumes_Å3": {"V": 9.6, "W": 14.3, "Se": 25.6}}, "ground_state": {"method": "r²SCAN+rVV10", "program": "our DFT code", "energy_above_hull_meV_per_atom": 88, "magnetic_order": "antiferromagnetic"}, "notes_on_the_results": {"notes": ["The remaining notes are on the crystal's structure and ground state.", "A non-collinear magnetic order, of which none was calculated, is likely to be lower."]}, "run_times": {"this_property": ["Our DFT code, r²SCAN+rVV10 single point with Bader charges (18 atoms, 225 k-points, spin-polarised): 1.9 min on 16 vCPUs (AMD EPYC)."]}}